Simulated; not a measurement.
{"formula": "Pd4Se", "space_group": "P-42_1c", "property": "thermal expansion", "method": {"name": "the quasi-harmonic approximation to first order (Grüneisen's relation), by finite displacements in r²SCAN", "program": "The DFT code for the forces and stresses, with our own scripts for the phonons and their sums", "known_error": "In our test of r²SCAN on 24 metals, mostly elements, the mean coefficient near 300 K was typically 10% from the measured one, and nine in ten were within 27%, while along an axis r²SCAN and PBEsol differed by up to 7 × 10⁻⁶/K in seven metals, and by 17 in a layered one."}, "notes": ["The phonons are frozen waves at one special wavevector, in a supercell of 40 atoms, with the crystal pulled and pushed by up to 0.8%.", "The modes and the stiffness are kept as at 0 K, so above 300 K a real crystal's coefficient usually rises further than these do.", "The full quasi-harmonic approximation, which lets the crystal soften as it swells, is no surer than the first order. Here the full approximation takes each frequency as a straight line in the strain. In our test on seven cubic crystals, a fifth to a third of its rise over the first-order value came from that simplification.", "In our test, a finer set of wavevectors typically moved the Grüneisen parameter of a group of modes by under 0.1, but by up to 0.4, and its mean frequency by up to 6%.", "The listed modes are at the volume of 0 K, and their Grüneisen parameters are for pressure from all sides. A single mode's is less sure than a group's, above all at a low frequency.", "In a metal the axes are much less sure than their mean.", "Left out are defects, melting and other changes of phase, and any anharmonicity beyond the modes' shift with strain.", "A mean coefficient is over the directions, and at one temperature unless a range is named. The bulk moduli are Reuss's bound. Those at 0 and 300 K are the static lattice's at those temperatures' volumes, so they have only the softening that comes from swelling. The modes are grouped by frequency, and their Grüneisen parameters are weighted by heat capacity. Those, the thermal pressures and any compliances are at the volume of 0 K with zero-point motion, and the mean coefficient is the thermal pressure over three times the modulus there.", "Wavevectors q are in the reciprocal axes of the conventional cell."], "caution": "Some of these results are doubtful; see the notes after them.", "values": {"mean_linear_expansion_at_300_K_1e-6_per_K": 14.6, "expansion_by_axis_at_300_K_1e-6_per_K": {"a": 13.6, "b": 13.6, "c": 16.5}, "thermal_pressure_by_axis_at_300_K_MPa_per_K": {"a": 6.3, "b": 6.3, "c": 6.4}, "compliances_at_0_K_per_TPa": {"S11 + S12": 7.64, "S13": -5.46, "S33": 13.5}, "mean_linear_expansion_by_temperature_1e-6_per_K": {"100 K": 11.2, "200 K": 13.9, "300 K": 14.6, "400 K": 14.9, "500 K": 15.0, "700 K": 15.2, "1000 K": 15.4, "1300 K": null}, "mean_linear_expansion_from_300_to_1000_K_1e-6_per_K": 15.1, "fully_quasi_harmonic_expansion_at_300_K_1e-6_per_K": 16.3, "electrons_part_of_expansion_1e-6_per_K": 0.1, "mean_gruneisen_parameter_at_300_K": 2.49, "mean_frequency_by_third_of_the_modes_cm-1": {"lowest": 72, "middle": 123, "highest": 188}, "gruneisen_parameter_by_third_of_the_modes": {"lowest": 2.1, "middle": 2.9, "highest": 2.5}, "part_of_mean_expansion_by_third_of_the_modes_1e-6_per_K": {"lowest": 4.2, "middle": 5.6, "highest": 4.6}, "thermal_pressure_at_300_K_MPa_per_K": 6.3, "zero_point_swelling_percent_of_volume": 0.42, "volume_at_300_K_Å3_per_atom": 16.04, "density_at_300_K_g_per_cm3": 10.45, "static_bulk_modulus_GPa": 148, "bulk_modulus_at_0_K_GPa": 145, "bulk_modulus_at_300_K_GPa": 138, "heat_capacity_at_constant_pressure_at_300_K_J_per_K_mol_atoms": 25.2, "specific_heat_at_300_K_J_per_g_K": 0.25, "electrons_part_of_heat_capacity_J_per_K_mol_atoms": 0.3, "calculated_wavevectors": [{"at": "q = (1/2, 0, 1/4)", "modes_as_cm-1_and_gruneisen_parameter": [[53, 1.9], [53, 1.9], [60, 1.7], [60, 1.7], [67, 1.9], [67, 1.9], [83, 2.2], [83, 2.2], [96, 2.8], [96, 2.8], [105, 2.6], [105, 2.6], [115, 2.7], [115, 2.7], [122, 3.0], [122, 3.0], [131, 3.4], [131, 3.4], [140, 2.8], [140, 2.8], [149, 2.8], [149, 2.8], [158, 2.5], [158, 2.5], [207, 2.44], [207, 2.44], [211, 2.25], [211, 2.25], [216, 2.38], [216, 2.38]]}]}, "measured": ["Measured: density 10.74 g/cm³ (pycnometry).", "Measured: heat capacity 32.75 cal/(mol K) (298.15 K, adiabatic calorimetry).", "Measured: heat capacity 137 J/(mol K) (298.15 K, calorimetry)."], "structure": {"cell": {"a": 5.272, "c": 5.691}, "sites": [["Pd", "8e", 0.1296, 0.2681, 0.3441], ["Se", "2a", 0, 0, 0]], "relaxed_in": "r²SCAN", "starting_structure": "a calculated one from the Materials Project"}, "ground_state": {"method": "r²SCAN", "program": "dft", "energy_above_hull_meV_per_atom": 0, "magnetic_order": "none"}, "notes_on_the_results": {"notes": ["The wavevectors were chosen by the learned potentials PET-OMAD and PET-MAD, which give 17.0 and 14.7 × 10⁻⁶/K for the mean coefficient at 300 K, on structures that the potentials relaxed and DFT didn't. In our tests such a set typically missed a denser one's mean coefficient by 1%, and one time in ten by 4%, and an axis by three times as much.", "By 1300 K its length along an axis has changed by over 1.7%, beyond which this first-order theory isn't trusted. At face value, and if the crystal stays solid, its mean coefficient is 15.5 × 10⁻⁶/K at 1300 K, which isn't counted as a result.", "No mode at these wavevectors has a negative Grüneisen parameter.", "In DFT the crystal has no imaginary mode at the wavevectors that were calculated for these numbers, near the volume that zero-point motion gives it. The electrons are smeared by 0.25 eV, which can hide an instability that comes from states near the Fermi level. The crystal is stable throughout the zone in the learned potentials PET-OMAD, PET-MAD and PET-OMat, on structures that the potentials relaxed and DFT didn't.", "A separate calculation of its harmonic spectrum, by frozen waves, found no imaginary mode at its own wavevectors."]}, "run_times": {"this_property": ["The learned potential PET-OMAD, relaxation, and quasi-harmonic phonons in supercells (10-atom unit cell): 86 s on 4 vCPUs (AMD EPYC).", "The learned potential PET-MAD, relaxation, and quasi-harmonic phonons in supercells (10-atom unit cell): 2.2 min on 4 vCPUs (AMD EPYC).", "The learned potential PET-OMat, relaxation, and quasi-harmonic phonons in supercells (10-atom unit cell): 89 s on 4 vCPUs (AMD EPYC).", "r²SCAN single point, 16 runs (10 atoms, 360 k-points): 22 to 32 s each on 4 vCPUs (AMD EPYC), summing to 7.8 min.", "r²SCAN single point, 32 runs (40 atoms, 48 k-points): 35 to 75 s each on 16 vCPUs (AMD EPYC), summing to 33 min.", "Together these used 9.7 vCPU-hours."]}}